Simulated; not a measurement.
{"formula": "Nb2FeRuAs2", "space_group": "Pm", "property": "refractive index and optical absorption", "method": {"name": "r²SCAN by independent particles, moved to HSE06's gap, without excitons, local fields, phonons or spin–orbit coupling", "program": "dft", "known_error": "In our tests on 54 crystals with direct gaps over 1.2 eV, it missed the refractive index measured below the gap by 3% on average, while Abbe numbers were about a quarter too high, and absorption near the edge was often only half the measured."}, "notes": ["The onsets share the error of HSE06's gap. In our tests on eight compounds of Cr, Fe, Co or Ni without moments, HSE06's gap was always wider than the measured one, by 0.5 to 2.3 eV, about as much as it lay above plain r²SCAN's.", "The remaining notes are on the crystal's structure and ground state.", "r²SCAN puts the magnetic metals Cr, Fe and Co too low in energy beside many of their compounds, so one that has been made can seem unstable, most of all where that element is among its competing phases."], "caution": "Some of these results are doubtful; see the notes after them.", "values": {"refractive_index_at_long_wavelengths": 4.32, "electronic_permittivity": 18.7, "refractive_index_at_589_nm": 5.6, "refractive_index_at_589_nm_by_polarisation": {"at 37° from a": 5.58, "along b": 5.61, "at 27° from c": 5.62}, "birefringence_at_long_wavelengths": 0.027, "birefringence_at_589_nm": 0.045, "abbe_number": null, "onset_of_direct_absorption_at_1_per_μm_eV": 2.04, "onset_above_band_gap_eV": 0.99, "onset_of_direct_absorption_at_10_per_μm_eV": 2.3, "direct_absorption_at_589_nm_per_μm": 1.5, "efficiency_of_an_ideal_solar_cell_0.5_μm_thick_by_direct_absorption_percent": 12.7}, "structure": {"cell": {"a": 7.12, "b": 4.093, "c": 13.622, "beta": 99.74}, "sites": [["Nb", "1a", 0, 0, 0], ["Nb", "1a", 0.2402, 0, 0.7491], ["Nb", "1a", 0.4874, 0, 0.4865], ["Nb", "1a", 0.7519, 0, 0.2481], ["Nb", "1b", 0.2339, 0.5, 0.2462], ["Nb", "1b", 0.4791, 0.5, 0.9932], ["Nb", "1b", 0.7384, 0.5, 0.7443], ["Nb", "1b", 0.9883, 0.5, 0.4867], ["Fe", "1a", 0.0553, 0, 0.1851], ["Fe", "1a", 0.2996, 0, 0.9333], ["Fe", "1a", 0.8038, 0, 0.4285], ["Fe", "1b", 0.3004, 0.5, 0.4273], ["Ru", "1a", 0.5498, 0, 0.6788], ["Ru", "1b", 0.0513, 0.5, 0.6804], ["Ru", "1b", 0.5538, 0.5, 0.1831], ["Ru", "1b", 0.803, 0.5, 0.9343], ["As", "1a", 0.1171, 0, 0.3686], ["As", "1a", 0.3577, 0, 0.1188], ["As", "1a", 0.6053, 0, 0.8716], ["As", "1a", 0.8616, 0, 0.6097], ["As", "1b", 0.121, 0.5, 0.8725], ["As", "1b", 0.3598, 0.5, 0.6093], ["As", "1b", 0.6165, 0.5, 0.3722], ["As", "1b", 0.8753, 0.5, 0.1241]], "relaxed_in": "r²SCAN", "starting_structure": "a calculated one from the Open Quantum Materials Database"}, "ground_state": {"method": "r²SCAN", "program": "dft", "energy_above_hull_meV_per_atom": 59, "magnetic_order": "none"}, "notes_on_the_results": {"notes": ["Every transition is moved up by 0.50 eV, which makes the least direct gap 1.05 eV, as in HSE06. That is also its band gap.", "The transition across r²SCAN's least direct gap, at Γ, is forbidden or nearly so: its Kane energy 2|p|²/m is under 0.01 eV. The first transition at that point whose mean Kane energy is 1 eV or more lies 1.14 eV higher.", "Direct absorption that is under 1 per μm, but can still matter in a thick piece, begins at the least direct gap of 1.05 eV.", "Some polarisation reaches 1 per μm at 1.95 eV, and at 2.07 eV all of them do, a spread of 0.13 eV. The first polarisation lies along c and the last along b, 90° apart.", "Up to 8 eV, the mean ε₂, smoothed by 0.1 eV, has peaks of 28 at 2.7 eV and 27 at 3.8 eV.", "Light of 589 nm lies above the direct gap, so the index there is the real part of a complex one, which we haven't tested and which can change fast with the wavelength. The mean index rises by 1.0195 from 656 to 486 nm, for an Abbe number of 4.5, which doesn't count, since the crystal absorbs at or near those wavelengths.", "Sunlight (AM1.5G) offers 45.5 mA/cm² above the band gap of 1.05 eV, of which a film 500 nm thick on a mirror, with no reflection at its front, absorbs 18.6. With only the radiative loss of a perfect absorber with that gap, a film's efficiency would be 12.7%.", "The remaining notes are on the crystal's structure and ground state.", "At its size, the gap in r²SCAN is typically 20 to 40% too narrow, by our tests, and can be under half the real one."]}, "run_times": {"this_property": ["HSE06 single point with band energies (24 atoms, 40 k-points, bands at 3 k-points): 73 s on 32 vCPUs (AMD EPYC).", "r²SCAN single point with independent-particle optics (24 atoms, 80 k-points, 40-point k-mesh for the optics, 336 bands, k·p interpolation between the k-points): 99 s on 16 vCPUs (AMD EPYC).", "r²SCAN single point with independent-particle optics (24 atoms, 80 k-points, 1 k-point for the optics, 112 empty bands): 84 s on 16 vCPUs (AMD EPYC).", "Together these used 88 vCPU-minutes."]}}